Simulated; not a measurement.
{"formula": "Hf2TiZn5", "space_group": "I4/mmm", "property": "electric field gradients and quadrupole couplings", "method": {"name": "r²SCAN", "program": "dft", "known_error": "In our tests on 74 crystals, 83 quadrupole couplings of various elements lay typically 10% from the measured ones, and within 25% four times in five, though small ones can be far off."}, "notes": ["The gradients are for atoms at rest. Vzz is the tensor's principal value of largest size. A coupling is the size of eQVzz/h, for the isotope's tabulated quadrupole moment Q (Stone, IAEA, INDC(NDS)-0833, 2021). A site's number counts its element's sites in the structure's order.", "Spin–orbit coupling is left out, which can move the gradients at and beside Hf. In our tests it moved some heavy elements' by next to nothing, and Bi's in Bi₂Se₃ by over half."], "caution": "Some of these results are doubtful; see the notes after them.", "structure": {"cell": {"a": 4.365, "c": 13.426}, "sites": [["Hf", "4e", 0, 0, 0.2544], ["Ti", "2a", 0, 0, 0], ["Zn", "2b", 0, 0, 0.5], ["Zn", "8g", 0, 0.5, 0.1126]], "relaxed_in": "r²SCAN", "starting_structure": "a calculated one from the Alexandria database"}, "values": {"sites": {"Hf": {"Vzz_1e21_V_per_m2": 8.33, "asymmetry": 0.0, "isotope": "177Hf", "quadrupole_coupling_size_MHz": 679, "highest_NQR_line_MHz": 145}, "Ti": {"Vzz_1e21_V_per_m2": -3.12, "asymmetry": 0.0, "isotope": "49Ti", "quadrupole_coupling_size_MHz": 18.7, "highest_NQR_line_MHz": 4.0}, "Zn1": {"Vzz_1e21_V_per_m2": 1.08, "asymmetry": 0.0, "Vzz_axis": "along c", "isotope": "67Zn", "quadrupole_coupling_size_MHz": 3.18, "highest_NQR_line_MHz": 0.954}, "Zn2": {"Vzz_1e21_V_per_m2": 2.53, "asymmetry": 0.37, "Vzz_axis": "at right angles to c", "isotope": "67Zn", "quadrupole_coupling_size_MHz": 7.47, "highest_NQR_line_MHz": 2.18}}}, "ground_state": {"method": "r²SCAN", "program": "dft", "energy_above_hull_meV_per_atom": 86, "magnetic_order": "none"}, "notes_on_the_results": {"notes": ["At Hf and Ti, a coarser mesh of k-points may change the gradient by up to a quarter, or by 0.04 × 10²¹ V/m² where it is small."]}, "run_times": {"this_property": ["r²SCAN single point with electric field gradients (8 atoms, 3,087 k-points): 16 s on 16 vCPUs (AMD EPYC).", "r²SCAN single point with electric field gradients (8 atoms, 1,728 k-points): 37 s on 4 vCPUs (AMD EPYC).", "Together these used 6.7 vCPU-minutes."]}}